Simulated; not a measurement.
{"formula": "NaH2PO4·H2O", "space_group": "Pna2_1", "property": "elastic stiffness", "method": {"name": "r²SCAN, from the stresses under strains of about 1% with the atoms relaxed, at 0 K", "program": "dft", "known_error": "In our tests of r²SCAN on semiconductors and insulators without moments, the bulk modulus was typically 6% from the measured one (167 crystals), and the shear modulus 4%, mostly too high (57)."}, "notes": ["The constants are the independent ones, in Voigt's notation, with x along a and y in the plane of a and b.", "The first three moduli are a polycrystal's, as Hill's means of Reuss's and Voigt's bounds, and they give the sound speeds and the Debye temperature. The hydrostatic bulk modulus is a single crystal's, in the limit of zero pressure. The minimum conductivity is Cahill's estimate of what vibrations alone would carry in the same solid fully disordered, at high temperature, and isn't the crystal's.", "An elastically stable crystal can still have unstable vibrations.", "The remaining notes are on the crystal's structure and ground state.", "The gap in r²SCAN is typically 20 to 30% too narrow, by our tests."], "caution": "The crystal's structure or ground state is in some doubt; see the notes after the results.", "values": {"bulk_modulus_GPa": 35.2, "shear_modulus_GPa": 17.0, "young_modulus_GPa": 43.9, "poisson_ratio": 0.29, "elastically_stable": true, "elastic_constants_GPa": {"C11": 64.8, "C12": 27.3, "C13": 20.1, "C22": 68.3, "C23": 23.5, "C33": 48.0, "C44": 18.1, "C55": 15.5, "C66": 15.3}, "density_g_per_cm3": 2.11, "hydrostatic_bulk_modulus_GPa": 34.5, "bulk_modulus_bounds_GPa": [34.5, 35.9], "shear_modulus_bounds_GPa": [16.9, 17.1], "universal_anisotropy_index": 0.12, "bulk_over_shear_modulus": 2.07, "young_moduli_along_x_y_z_GPa": [51.0, 51.4, 37.8], "linear_compressibilities_along_x_y_z_per_TPa": [8.32, 6.43, 14.2], "longitudinal_sound_speed_km_per_s": 5.24, "transverse_sound_speed_km_per_s": 2.84, "mean_sound_speed_km_per_s": 3.17, "debye_temperature_K": 440, "minimum_lattice_thermal_conductivity_W_per_m_K": 1.3}, "measured": ["Measured: density 2.04 g/cm³ (orthorhombic).", "Measured: density 2.04 g/cm³ (293 to 298 K).", "Measured: density 2.04 g/cm³ (given as specific gravity)."], "structure": {"cell": {"a": 7.567, "b": 7.823, "c": 7.344}, "sites": [["Na", "4a", 0.0015, 0.0154, 0], ["H", "4a", 0.0521, 0.3913, 0.0197], ["H", "4a", 0.1929, 0.7323, 0.7712], ["H", "4a", 0.2128, 0.6607, 0.1347], ["H", "4a", 0.2226, 0.4086, 0.2571], ["P", "4a", 0.1251, 0.3765, 0.7354], ["O", "4a", 0.0425, 0.5462, 0.1546], ["O", "4a", 0.076, 0.2984, 0.9281], ["O", "4a", 0.1657, 0.2119, 0.6195], ["O", "4a", 0.163, 0.8534, 0.7687], ["O", "4a", 0.2202, 0.9953, 0.2471]], "relaxed_in": "r²SCAN", "starting_structure": "a calculated one from the Materials Project"}, "ground_state": {"method": "r²SCAN", "program": "dft", "energy_above_hull_meV_per_atom": 1, "magnetic_order": "none"}, "notes_on_the_results": {"notes": ["The remaining notes are on the crystal's structure and ground state.", "Learned potentials relaxed some other structures of this formula and put them higher, and DFT didn't calculate them, so one may still be lower."]}, "run_times": {"this_property": ["r²SCAN relaxation in a fixed cell for the elastic constants, 7 runs (44 atoms, 54 k-points): from 21 s (2 steps) to 78 s (7 steps) on 16 vCPUs, summing to 5.1 min."]}}